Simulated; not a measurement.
{"formula": "SrRh2F11", "space_group": "I4/mcm", "property": "effective masses", "method": {"name": "r²SCAN without spin–orbit coupling or phonons, as the bare bands' conductivity masses, averaged over each edge's carriers at 300 K", "program": "The DFT code and BoltzTraP2 26.3.1", "known_error": "We have no test on magnets or on bands as narrow as its electrons' and holes', whose masses depend strongly on the functional, and whose real carriers often hop as small polarons."}, "notes": ["A carrier's mass is the harmonic mean over directions.", "The distance to the next band is the least at one k-point, among the states within 0.1 eV of the edge.", "The masses are averaged over magnetic domains.", "A density-of-states mass is that of one band with both spins which would hold as many carriers.", "The moments are held in their order, which a real crystal may have lost at 300 K. Another order, even of nearly the same energy, can halve or double a heavy mass.", "Values are capped at 50 mₑ. A heavier mass is only rough, and the interpolation's noise can make it far too light.", "Coordinates of k are in the reciprocal axes of the conventional cell.", "The remaining notes are on the crystal's structure and ground state.", "r²SCAN can choose the wrong magnetic order, or give one to a crystal that really has none."], "caution": "Some of these results are doubtful; see the notes after them.", "values": {"electron_mass_mₑ": 36, "electron_masses_by_direction_mₑ": {"in the ab plane": 27, "along c": "over 50"}, "electron_density_of_states_mass_mₑ": 15, "effective_density_of_conduction_states_at_300_K_per_cm3": 1.4e+21, "conduction_bottom_at": "Γ", "distance_to_the_next_conduction_band_of_its_spin_eV": 0.0, "distance_to_the_conduction_bottom_of_the_other_spin_eV": 1.77, "hole_mass_mₑ": 9.0, "hole_masses_by_direction_mₑ": {"in the ab plane": 6.0, "along c": "over 50"}, "hole_density_of_states_mass_mₑ": 10, "effective_density_of_valence_states_at_300_K_per_cm3": 8.2e+20, "valence_top_at": "zone-boundary point k = (0.5, 0, 0.5)", "distance_to_the_next_valence_band_of_its_spin_eV": 0.02, "distance_to_the_valence_top_of_the_other_spin_eV": 0.4}, "structure": {"cell": {"a": 8.948, "c": 10.621}, "sites": [["Sr", "4a", 0, 0, 0.25], ["Rh", "8h", 0.1573, 0.6573, 0], ["F", "4d", 0, 0.5, 0], ["F", "8h", 0.3017, 0.8017, 0], ["F", "32m", 0.0551, 0.2339, 0.3746]], "relaxed_in": "r²SCAN", "starting_structure": "a calculated one from the Alexandria database"}, "ground_state": {"method": "r²SCAN", "program": "dft", "energy_above_hull_meV_per_atom": 20, "magnetic_order": "ferromagnetic", "kind_of_order_is_decided_in_this_method": false}, "notes_on_the_results": {"notes": ["Electrons, whose edge lies at Γ: 27.4 mₑ in the ab plane and 90 along c, with a harmonic mean of 35.6. Their density-of-states mass, that of one band with both spins which would hold as many carriers as all their valleys do, is 14.8 mₑ. At the edge's own wavevector, the next band of its spin lies 0.05 eV higher. Among the states within 0.1 eV of the edge, that vertical distance falls to zero. The other spin's edge lies about 1.77 eV higher.", "Holes, whose edge lies at the zone-boundary point k = (0.5, 0, 0.5): 6.05 mₑ in the ab plane and 1000 along c, with a harmonic mean of 9.05. Their density-of-states mass, that of one band with both spins which would hold as many carriers as all their valleys do, is 10.2 mₑ. At the edge's own wavevector, the next band of its spin lies 0.11 eV lower. Among the states within 0.1 eV of the edge, that vertical distance falls to about 0.02 eV. The other spin's edge lies about 0.40 eV lower.", "HSE06 puts the conduction bottom at zone-boundary point k = (0.5, 0.5, 0), so the electrons' masses may differ from these.", "HSE06 puts the valence top at Γ, so the holes' masses may differ from these.", "The gap of these bands, 0.11 eV, is well under HSE06's, 0.52, so their edges may be other states than the real ones, or have other shapes.", "A check of the slopes at some points suggests that the interpolation makes the electrons about 8% too heavy.", "The remaining notes are on the crystal's structure and ground state.", "The magnetic order is undecided, since no other order was obtained on this structure.", "A distortion to a lower symmetry shifts atoms by up to 0.06 Å, which is averaged out in the structure that is given.", "Without a U, the gap in r²SCAN of a compound with moments on an open d shell can be several times too narrow.", "The ground state leaves out spin–orbit coupling, which is strong on Rh, and can change or remove the moments, and with them the order and any gap."]}, "run_times": {"this_property": ["r²SCAN single point with band energies, 6 runs (28 atoms, 105 k-points, spin-polarised): from 1.8 min (bands at 2 k-points) to 4.3 min (bands at 320 k-points) on 16 vCPUs (AMD EPYC), summing to 18 min.", "BoltzTraP2, band interpolation and Boltzmann transport (28 atoms, 13 bands, 237 irreducible k-points): 6 s on 4 vCPUs (Intel Xeon).", "Together these used 4.8 vCPU-hours."]}}